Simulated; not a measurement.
{"formula": "CsUVCl6", "space_group": "P312", "property": "magnetic ground state among collinear orders", "method": {"name": "r²SCAN+U+rVV10 (U = 1 eV on V)", "program": "dft", "known_error": "On oxides and halides with a U in our tests, it told rightly whether a magnet has a net moment or is an antiferromagnet in 158 of 184, missed measured ordered moments by 0.3 μB on average, and gave an order to 10 of 11 that really have none."}, "notes": ["The moments are spins alone, and a site's is that within a sphere whose radius is about 0.4 of its atom's shortest bond.", "The values with spin–orbit coupling rest on a further run, with no atom moved and the spins started along c. All the others leave it out. A small change in an actinide's spin doesn't show that the coupling matters little.", "A partly filled 5f shell has several states in r²SCAN, and a calculation can end in one that is up to 0.1 eV per atom above the lowest, with another gap and another ranking of the magnetic orders. In our tests against measurement, r²SCAN bound uranium's fluorides and chlorides too strongly, by 0.06 to 0.24 eV per atom, and most at its highest valences.", "The moments on uranium are the spins alone, without the orbital moment, which opposes the spin and is usually as large or larger. The real moments on uranium, and their order, may be quite different, or they may vanish.", "r²SCAN puts the filled 5f levels of uranium too high and the empty ones too low, so the real gap may be much wider than r²SCAN's, as it was by 1.5 to 2 eV in our tests of three dioxides.", "With spin–orbit coupling a gap in r²SCAN+U+rVV10 is usually too narrow, so it needn't be nearer the real one than the gap without."], "caution": "Some of these results are doubtful; see the notes after them.", "values": {"magnetic_order": "ferrimagnetic", "kind_of_order_is_decided_in_this_method": null, "net_moment_μB_per_formula_unit": 0.0, "site_moments_μB": {"U": 2.68, "V": -2.49}, "with_spin_orbit": {"sizes_of_spin_moments_μB": {"U": 2.58, "V": 2.49}, "net_spin_moment_μB_per_formula_unit": 0.1}, "without_it_on_the_same_k_points": {"sizes_of_spin_moments_μB": {"U": 2.68, "V": 2.49}, "net_spin_moment_μB_per_formula_unit": 0.0}, "list_of_orders": [{"order": "spins opposed in all of the U–V pairs at 3.92 Å and all of the U–U pairs at 7.72 Å", "energy_meV_per_magnetic_atom": -0.6}, {"order": "the ground state's order (spins opposed in all of the U–V pairs at 3.92 Å and none of the U–U pairs at 7.72 Å)", "energy_meV_per_magnetic_atom": -0.5}, {"order": "spins opposed in 2/3 of the U–V pairs at 3.92 Å and none of the U–U pairs at 7.72 Å", "energy_meV_per_magnetic_atom": -0.2}, {"order": "parallel spins", "energy_meV_per_magnetic_atom": 0}]}, "structure": {"cell": {"a": 6.791, "c": 7.721}, "sites": [["Cs", "1a", 0, 0, 0], ["U", "1d", "1/3", "2/3", 0.5], ["V", "1f", "2/3", "1/3", 0.5], ["Cl", "6l", 0.3778, 0.0283, 0.307]], "relaxed_in": "r²SCAN+U+rVV10 (U = 1 eV on V)", "starting_structure": "a calculated one from the Alexandria database"}, "ground_state": {"method": "r²SCAN+U+rVV10", "program": "dft", "energy_above_hull_meV_per_atom": 101}, "notes_on_the_results": {"notes": ["By their coarse meshes of k-points, the list's energies can be several meV off.", "The lowest orders that were compared lie within 1 meV per magnetic atom of each other, so in this method the crystal would order only below about 10 K, if at all, unless other pairs of spins couple more strongly.", "Spins are opposed in all of the U–V pairs at 3.92 Å.", "This is the lowest state found from nine collinear starts. The list's distances and energies, per U or V atom, are from rougher runs with fewer k-points, on the structure relaxed from parallel spins. With the full k-points, and relaxed only where that promised a gain, this state lies 0.5 meV per U or V atom below parallel spins. Relaxing this order promised next to no gain, so its structure is the one to which the parallel start relaxed. The list leaves out further states, from −0.2 up.", "A run with spin–orbit coupling can settle in several states, so it was started both afresh and from the saved density of a run without the coupling. The start from the density gives the values with the coupling, since it ended 350 meV per uranium atom below the fresh start, which had a gap of 0.36 eV. These starts can't rule out a still lower state. Each run that read the density was on the DFT code, and its time includes a repeat of the run that saved it."]}}